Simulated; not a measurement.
{"what": "Modifying a surface, as before an etch: N replaced by 3 Cl, on bare VN(100)", "coverage": "2 exchanges in the cell, which is 3.0 per nm², or 1/4 for each (1×1) cell of the unreconstructed face", "series": "The coverage changes, through 1, 2 and 4 in the cell.", "method": "Plane-wave PAW DFT in our DFT code, with a smooth cutoff centred on 570 eV, a shifted 4×4 mesh, a dipole correction, and Gaussian smearing of 0.2 eV, extrapolated to zero. Slabs and gases were relaxed in r²SCAN+rVV10. RPBE and rev-vdW-DF2 are single points on the r²SCAN+rVV10 structures and lattice, and of those only rev-vdW-DF2 has dispersion. The cell keeps the untreated lattice, so a modified layer can be strained. Energies have no zero-point, thermal or spin–orbit terms, and none is a barrier. Each slab's energy had a search for lower electronic states, spin-polarised ones included. Each gas is the lowest of a few shapes, in each functional's own lowest spin, which needn't be the measured ground state.", "starting_surface": "V₃₂N₃₂, over 67.0 Å². The slab was cut from the bulk crystal, with 4 atomic layers. The lowest 2 are held at the bulk's places.", "search": "Basin hopping with short anneals, on the learned potentials PET-MAD-XS and PET-MAD-S (1.6), which have no spin, tried 6,479 structures, with the added atoms on the surface, in its bonds and beneath it. From the lowest, 400 more were tried on another learned potential. The lowest structures on like materials, at a neighbouring coverage (after a further search) and with other added elements were also tried here, first on a learned potential. The surface's own atoms could move, but none was added or lost beyond the exchange, which fixes only the net composition. A structure didn't count if a molecule had come off, if two like added atoms had bonded, if one lay among the held atoms, or if it stood over 6 Å above the starting top. DFT calculated 20 of them and relaxed 3, with PET-MAD-S choosing the optimiser's steps. The lowest in this cell needn't be the real surface's form, nor one that it can reach.", "known_errors": "This surface's values haven't been checked against measurements. On elemental metals, r²SCAN+rVV10 overbound 14 measured adatoms by a mean 12% of their bonds (0.41 eV), and RPBE erred by 5%. Against nine measured enthalpies of reactions among main-group gases, the bare electronic energies were off by a mean 2% (0.16 eV) in r²SCAN+rVV10, 8% in RPBE, 5% in rev-vdW-DF2 and 2% in HSE06. Against four of tungsten's fluorides, which also lack spin–orbit coupling, r²SCAN+rVV10 overbound by a mean 7% (0.9 eV). Removal energies haven't been checked against measurements, and aren't etch rates. They can jump by several eV between coverages, with how well the hole heals. Of about 1,600 whose remaining atoms another calculation also reached, a fifth were over 10% lower with the rest in its lowest known form. RPBE's removal energies can be far below the others'. In one test each on Si, TiN and HfO₂, relaxing the slabs in RPBE at its own volume raised them by 1, 5 and 19% (up to 0.65 eV), which closed under a fifth of that difference. A second search, twice as hard and from another seed, ended over 0.05 eV a cell above or below the first in 3 of 78 plain overlayers, and in 33 of 76 rebuilt layers. Those 33 differed by a median 3% of the mean reaction energy (0.04 eV), and four by over 10%. On the same structures and one k-point, VASP differed from our DFT code by a mean 0.7% in both 173 reaction energies (0.01 eV) and 100 removal energies (0.03 eV). Lower structures can still have been missed. A rebuilt layer's shift of levels depends on the structure that its search ended in, which all the methods share. In 76 such layers a second search moved it by a mean 22% (0.24 eV) in r²SCAN+rVV10, and by up to 2 eV, with a change of sign. It moved 78 plain overlayers' shifts by a mean 4%, and seven of those by 0.05 to 0.5 eV. ", "doubts": ["Some of these results are doubtful; see the notes after them."], "lowest_structure_in_r²SCAN+rVV10": "Back bonds broken in the cell, besides those of the atoms that were exchanged: 3. Added atoms that lie beneath a neighbour: 0. Atoms other than H, N, O, S and halogens that lie over 1.2 Å from the starting places that they best match: 1 V (up to 5.1 Å; 1 lifted by over 1.5 Å, and at most 2.2). New bonds among the surface's own atoms: 1 V–N.", "reaction_energies_eV (negative is downhill)": [{"reaction": "N(surface) + 3 HCl(g) → 3 Cl(surface) + NH₃(g)", "mean_from_the_starting_surface": {"r²SCAN+rVV10": -3.06, "RPBE": -1.44, "rev-vdW-DF2": -2.32}, "methods_on_its_sign": "they agree", "mean_from_1_to_2_in_the_cell": {"r²SCAN+rVV10": -3.17, "RPBE": -1.17, "rev-vdW-DF2": -2.34}}, {"reaction": "N(surface) + 3/2 Cl₂(g) → 3 Cl(surface) + 1/2 N₂(g)", "mean_from_the_starting_surface": {"r²SCAN+rVV10": -4.94, "RPBE": -3.35, "rev-vdW-DF2": -4.06}, "methods_on_its_sign": "they agree"}], "taking_off_an_atom": {"about": "The energy to take one atom of the surface into the gas, alone or with ligands from within 5 Å. PET-MAD-S ranked up to 12 unlike atoms that have enough within that reach, mostly with only their own and the nearest others, and DFT relaxed what the easiest of those left behind. That had no further search, so each value is an upper bound on its reaction's energy in this cell. A lone atom was taken from a modified site. Bonds and moves are net changes, since a like atom can drop into the hole. Only these products were tried.", "from_this_surface": [{"leaves_as": "V(g)", "its_unpaired_electrons_in_r²SCAN+rVV10": 5, "energy_eV": {"r²SCAN+rVV10": 6.18, "RPBE": 5.39, "rev-vdW-DF2": 6.44}, "methods_on_the_sign": "they agree", "bonds_cut": {"V–N": 3, "V–Cl": 1}, "atoms_tried": 8, "largest_move_of_the_rest_Å": 0.27, "doubts": ["Some of these results are doubtful; see the notes after them."], "notes_on_the_results": {"doubts": ["It's magnetic in r²SCAN+rVV10 (35.4 μB over all atoms) but hardly or not at all in rev-vdW-DF2, so that may be r²SCAN's known excess of magnetism.", "In r²SCAN+rVV10 the program warned of: unconfirmed state.", "In RPBE the program warned of: unconfirmed state."]}}, {"leaves_as": "VCl₄(g)", "its_unpaired_electrons_in_r²SCAN+rVV10": 1, "energy_eV": {"r²SCAN+rVV10": 3.68, "RPBE": 0.16, "rev-vdW-DF2": 2.16}, "methods_on_the_sign": "they agree", "bonds_cut": {"V–N": 1, "V–Cl": 4}, "its_ligands": "It had 4 of its 4 ligands already.", "atoms_tried": 8, "largest_move_of_the_rest_Å": 1.05, "doubts": ["Some of these results are doubtful; see the notes after them."], "notes_on_the_results": {"doubts": ["It's magnetic in r²SCAN+rVV10 (33.7 μB over all atoms) but hardly or not at all in rev-vdW-DF2, so that may be r²SCAN's known excess of magnetism.", "In r²SCAN+rVV10 the program warned of: unconfirmed state.", "In RPBE the program warned of: unconfirmed state.", "In rev-vdW-DF2 the program warned of: unconfirmed state."]}}], "from_the_starting_surface": [{"leaves_as": "V(g)", "its_unpaired_electrons_in_r²SCAN+rVV10": 5, "energy_eV": {"r²SCAN+rVV10": 7.63, "RPBE": 6.79, "rev-vdW-DF2": 8.02}, "methods_on_the_sign": "they agree", "bonds_cut": {"V–N": 5}, "atoms_tried": 1, "largest_move_of_the_rest_Å": 0.19, "doubts": ["Some of these results are doubtful; see the notes after them."], "with_the_rest_in_its_lowest_known_form": {"about": "Another calculation reached a lower structure of the remaining atoms, by taking VBr₄ off the surface with added Br (4 in the cell). Getting there from this one may take several hops, which weren't calculated, or only another order of the spins.", "energy_eV": {"r²SCAN+rVV10": 7.47, "RPBE": 6.84, "rev-vdW-DF2": 8.05}, "doubts": ["Some of these results are doubtful; see the notes after them."], "notes_on_the_results": {"doubts": ["It's magnetic in r²SCAN+rVV10 (34.9 μB over all atoms) but hardly or not at all in rev-vdW-DF2, so that may be r²SCAN's known excess of magnetism.", "In r²SCAN+rVV10 the program warned of: unconfirmed state.", "In RPBE the program warned of: unconfirmed state.", "In rev-vdW-DF2 the program warned of: unconfirmed state."]}}, "notes_on_the_results": {"doubts": ["It's magnetic in r²SCAN+rVV10 (34.2 μB over all atoms) but hardly or not at all in rev-vdW-DF2, so that may be r²SCAN's known excess of magnetism.", "In r²SCAN+rVV10 the program warned of: unconfirmed state.", "In RPBE the program warned of: unconfirmed state.", "In rev-vdW-DF2 the program warned of: unconfirmed state."]}}]}, "the_modified_layer": {"about": "All in r²SCAN+rVV10, as means over each group. For the surface's own atoms, two numbers are the values before and after the modification. Bonds are judged by distance. A back bond joins two of the starting surface's atoms, other than H and terminal groups, and counts as broken once it's 25% longer or another atom has gone into it. ICOHP (more negative for a stronger covalent bond, and not a bond energy) and the bond order ICOBI come from our DFT code's own, still provisional projection, and compare only between bonds of the same elements. Bader's charges are left out where their basins are in doubt. Löwdin's depend on the projection, and show only trends.", "added_atoms": [{"atoms": "5 Cl, bonded to 2 V", "height_over_those_Å": 1.47, "Bader_charge_e": -0.62, "Löwdin_charge_e": -0.32, "Cl–V": {"length_Å": 2.396, "range_Å": [2.34, 2.45], "ICOHP_eV": -2.68, "ICOBI": 0.45}}, {"atoms": "1 Cl, bonded to 4 V", "height_over_those_Å": 1.01, "Bader_charge_e": -0.69, "Löwdin_charge_e": -0.21, "Cl–V": {"length_Å": 2.501, "range_Å": [2.31, 2.63], "ICOHP_eV": -1.92, "ICOBI": 0.26}}], "lowest_and_highest_added_atom_over_the_starting_top_Å": [0.38, 2.46], "mean_distance_to_the_nearest_like_added_atom_Å": {"Cl": 3.19}, "the_surface's_atoms": [{"atoms": "6 V, bonded to 1 Cl of the added atoms", "rise_Å": 0.0, "Bader_charge_e": [1.69, 1.65], "change_of_Löwdin_charge_e": -0.06, "size_of_the_Hirshfeld_moment_μB": [1.04, 0.75], "back_bonds_an_atom": {"before": 5.2, "kept": 4.3, "lost_in_the_exchange": 0.8}, "kept_back_bonds": {"to": "N", "length_Å": [2.039, 2.017], "ICOHP_eV": [-3.43, -3.66], "ICOBI": [0.535, 0.568]}}, {"atoms": "2 V, bonded to 2 Cl of the added atoms", "rise_Å": 0.23, "Bader_charge_e": [1.71, 1.62], "change_of_Löwdin_charge_e": -0.11, "size_of_the_Hirshfeld_moment_μB": [0.89, 1.27], "back_bonds_an_atom": {"before": 5.0, "kept": 4.0, "lost_in_the_exchange": 1.0}, "kept_back_bonds": {"to": "N", "length_Å": [2.022, 2.04], "ICOHP_eV": [-3.62, -3.45], "ICOBI": [0.592, 0.522]}}, {"atoms": "1 lifted V, bonded to 4 Cl of the added atoms", "rise_Å": 2.19, "Bader_charge_e": [1.71, 1.66], "change_of_Löwdin_charge_e": -0.02, "size_of_the_Hirshfeld_moment_μB": [0.84, 1.67], "back_bonds_an_atom": {"before": 5.0, "kept": 0.0, "broken": 3.0, "lost_in_the_exchange": 2.0, "new": {"N": 1.0}}}], "broken_back_bonds_in_the_cell": 3, "the_cell's_net_and_summed_absolute_moments_μB": {"before": [5.45, 36.8], "after": [3.18, 36.1], "note": "19.2 of that last sum lies on the held atoms at the slab's back, and not in the modified layer."}}, "levels_eV": {"work_function_before_and_after": {"r²SCAN+rVV10": [3.64, 5.3], "RPBE": [3.5, 4.94], "rev-vdW-DF2": [4.04, 5.25]}, "its_change": {"r²SCAN+rVV10": 1.66, "RPBE": 1.44, "rev-vdW-DF2": 1.21}}, "other_structures": {"others_that_r²SCAN+rVV10_relaxed_to_within_0.01_to_0.2_eV_a_cell": 0, "some_with_other_sites_or_bonds (which needn't be the next lowest)": [{"r²SCAN+rVV10_energy_above_this_one_eV_a_cell": 2.05, "added_atoms": "4 Cl bonded to 1 V; 2 Cl bonded to 2 V. Broken bonds of the surface's own: 0."}]}, "structure": {"about": "Relaxed in r²SCAN+rVV10, in Cartesian Å, and without its 32 deepest atoms.", "cell": [[8.183, 0.0, 0.0], [0.0, 8.183, 0.0], [0.0, 0.0, 26.0]], "added": ["Cl 3.87 8.17 10.81", "Cl 6.35 2.29 10.75", "Cl 0.28 8.06 10.71", "Cl 6.09 5.84 10.69", "Cl 1.70 4.51 9.81", "Cl 3.97 2.48 8.72"], "others": ["V 6.16 8.16 10.33", "N 6.12 0.04 8.47", "V 4.04 8.12 8.38", "V 6.42 2.21 8.31", "V 0.00 8.04 8.29", "V 5.99 5.97 8.29", "N 4.04 6.12 8.28", "N 0.10 2.09 8.27", "N 2.04 8.12 8.22", "N 6.30 4.10 8.20", "N 0.02 6.11 8.20", "V 2.16 6.23 8.13", "V 0.04 4.21 8.09", "V 1.86 1.82 8.04", "V 6.12 0.01 6.37", "V 4.12 6.11 6.26", "N 6.13 2.06 6.23", "N 4.10 0.01 6.23", "N 2.06 6.12 6.20", "V 6.05 4.10 6.19", "N 2.05 2.06 6.19", "N 6.12 6.14 6.18", "N 0.05 4.10 6.18", "V 8.13 6.17 6.17", "V 8.15 2.01 6.17", "N 8.17 8.18 6.17", "V 2.07 8.17 6.15", "N 4.08 4.11 6.15", "V 4.12 2.10 6.12", "V 2.14 4.11 6.03"]}, "notes_on_the_results": {"doubts": ["It's magnetic in r²SCAN+rVV10 (36.1 μB over all atoms) but hardly or not at all in rev-vdW-DF2, so that may be r²SCAN's known excess of magnetism.", "In r²SCAN+rVV10 the program warned of: unconfirmed state.", "In RPBE the program warned of: unconfirmed state.", "In rev-vdW-DF2 the program warned of: unconfirmed state.", "Of the starting surface: It's magnetic in r²SCAN+rVV10 (36.8 μB over all atoms) but hardly or not at all in rev-vdW-DF2, so that may be r²SCAN's known excess of magnetism.", "Of the starting surface: In r²SCAN+rVV10 the program warned of: unconfirmed state.", "Of the starting surface: In RPBE the program warned of: unconfirmed state.", "Of the starting surface: In rev-vdW-DF2 the program warned of: unconfirmed state."]}, "run_times": ["r²SCAN+rVV10 relaxation of the starting surface in our DFT code, with other functionals' single points (64 atoms): 5,488 s on 16 vCPUs (AMD EPYC).", "r²SCAN+rVV10 relaxations of a gas in our DFT code, with other functionals' single points, 6 runs (1 to 5 atoms): 56 to 1,584 s each on 8 vCPUs (AMD EPYC, AMD EPYC 9755).", "relaxations with the treatment undone, on the learned potential PET-MAD-S (1.6): 83 s on 32 vCPUs (AMD EPYC 9755).", "r²SCAN+rVV10 relaxations of the surfaces that products leave behind, in our DFT code, with other functionals' single points, 2 runs (63 to 67 atoms): 2,286 to 7,089 s each on 32 vCPUs (AMD EPYC, AMD EPYC 9755).", "basin hopping on the learned potentials PET-MAD-XS and PET-MAD-S (1.6), 3 runs (68 atoms): 700 to 1,399 s each on 16 vCPUs (AMD EPYC, Intel Xeon).", "random changes to structures, with no calculation, 2 runs: 8 s each on 4 vCPUs (AMD EPYC).", "relaxations with a learned potential, and not DFT, 5 runs (68 atoms): 1 to 21 s each on one shared H100.", "r²SCAN+rVV10 relaxations of a coverage's candidates in our DFT code, with other functionals' single points (68 atoms): 7,725 s on 32 vCPUs (AMD EPYC)."]}